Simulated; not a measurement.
{"fragment": "Si2H6", "formula": "Si2H6", "covered_by": "CH3*, 12 in the cell, or 7.8 a nm²", "face": "NbSi₂(10-12)", "about": "Part of a network of reactions for the thermal atomic layer deposition of NbSi2 on itself. The slab was cut from the crystal at rev-vdW-DF2's lattice (a = 4.810, c = 6.607 Å), and is 7.6 Å thick, with its lowest 52% of atoms held and Si outermost. In rev-vdW-DF2 it had the lowest surface energy, by only 1 to 3%, of 24 endings of 6 low-index faces that aren't polar, each in its smallest cell, at chemical potentials midway between those of the film's equilibria with its two neighbouring solids. In rev-vdW-DF2's tests of this slab with Cl, CO and an adatom, a finer k-mesh than the energies' moved an energy of adsorption by up to 0.006 eV (0.5%), a wider cell (where the site was the same) by 0.01 eV (1.0%), and more held layers by 0.03 eV (2.5%), where the percentages are of those energies' mean size.", "method": "Plane-wave PAW DFT in our DFT code. rev-vdW-DF2 made the structures and vibrations, from starts that learned potentials proposed, and r²SCAN+rVV10, optB88-vdW and RPBE are single points on those structures. optB88-vdW is close kin to rev-vdW-DF2, so their agreement shows little. RPBE has no dispersion, so it binds large fragments too weakly, to the slab and to each other. A star marks what is adsorbed. Energies are electronic, with no zero-point energy unless they say so. PET-MAD ran with D3 dispersion. The slab is Nb27Si60, with its lowest 45 atoms held, in a cell of 1.53 nm² by 27.5 Å, with a dipole correction. Its k-mesh is 2×2 shifted for structures and 3×3 shifted for energies, which are extrapolated from a Gaussian smearing of 0.2 eV. Each energy had a search for lower electronic states. rev-vdW-DF2's also tested for a magnet, and the other methods have spin only where it found one. In a bond or a structure the slab's atoms are marked (s) and the layer's (l), and z is from the slab's highest atom under the layer alone. Atoms count as bonded within 1.22 times the sum of their covalent radii plus 0.1 Å, and hollows of different stacking aren't told apart. Wavenumbers are with the slab held still, so by the reduced mass the stretch of a bond to one of its atoms is too low, by up to about half where that atom is much the lighter. The layer is held still too, so the stretch of a heavy atom's bond to one of its light atoms can be several times too low. The layer's copies are spectators, and whatever the equation names is added to them. Every structure has that same count, which stay whole on the slab but are arranged anew, and its energy is taken against the layer alone, as its own search arranged it, which needn't be the lowest way. What is added can squeeze the spectators into the rest of a small cell, which can cost more than on a wide face at this coverage. Only a metal atom that is added, bare or in a complex, may bond to spectators, and not if one of its ligands is their like. Any other bond to one counts as another species, and so as another step. Whether such a layer would form, or last at a process's temperature, isn't tested here.", "the_layer_alone_in_rev-vdW-DF2": {"copies_by_their_bonds": {"C to 1 Si": 6, "C to 1 Nb and 1 Si; H to 1 Nb": 5, "C to 1 Nb": 1}, "it_rebuilds_the_face": "It moves atoms of the slab by up to about 1.5 Å."}, "known_errors": ["Against 9 binding energies of H, O and small molecules on Ru, Rh and Ir, derived from measurements, the mean absolute error was 0.33 eV (29% of the mean size) in rev-vdW-DF2, 0.49 (43%) in r²SCAN+rVV10, 0.33 (29%) in optB88-vdW and 0.29 (25%) in RPBE. In rev-vdW-DF2, all of them were too strong. RPBE's error is mostly that of NH₃ and two alkanes, which it binds too weakly or not at all. In rev-vdW-DF2, 7 differences between them of over 0.2 eV (0.61 on average) were 25% off, and 100% had the right sign. So rev-vdW-DF2 missed our pass mark (0.2 eV and 25%, with differences under 50% off and 85% right in sign). Trends between faces are barely tested. No measured case had a halogen, a precursor or a large ligand, or was on Mo or a compound.", "That check is of clean faces. Among spectators only two values were checked, water's binding among O on Ru and CO's barrier to burning among O on Rh (with 0.44 of a layer, against the measured 0.5), and the mean absolute error was 0.18 eV (20% of the mean size) in rev-vdW-DF2, 0.33 (37%) in r²SCAN+rVV10, 0.18 (21%) in optB88-vdW and 0.27 (30%) in RPBE. These are too few for a pass.", "A lower arrangement may exist. A fragment that is no step's reactant has seldom had such a start.", "Of 161 random states and tops on covered faces, a search twice as long from another seed found one lower by over 0.1 eV for 29 (18%), by 1.12 eV at most, and only a higher one for 25. It found one for 1 of the 2 that had none.", "In 14 random cases with no spin in the narrower cells, VASP's r²SCAN+rVV10 gave the saddles' heights over their two ends within 0.008 eV of this program's on average (1.0% of their mean size), and 0.04 eV at worst."], "search": "The learned potential PET-MAD relaxed 112 starts, and then 64 changes to the lowest. The starts brought the free molecule down onto the layer or into a hole in it, or took its poses from the clean face, so a lower form may lie behind a barrier. Some were set aside, as it broke up (19 starts); two spectators came within bonding distance (4 starts); one of the slab's atoms left its site (3 starts). Another learned potential relaxed the lowest again. DFT relaxed 5 of the proposed structures.", "reaction": "Si2H6(g) → Si2H6*", "its_energy_eV": {"covered": {"rev-vdW-DF2": -0.27, "r²SCAN+rVV10": -0.27, "optB88-vdW": -0.43, "RPBE": 0.14, "range": "0.57 eV, 205% of their mean size (0.16 eV without RPBE)", "signs": "differ, but only by RPBE's"}, "clean": {"rev-vdW-DF2": -0.98, "r²SCAN+rVV10": -1.0, "optB88-vdW": -0.82, "RPBE": -0.14}}, "rise_from_the_clean_face_eV": {"rev-vdW-DF2": 0.7, "r²SCAN+rVV10": 0.73, "optB88-vdW": 0.39, "RPBE": 0.28, "range": "0.45 eV, 86% of their mean size (0.34 eV without RPBE)", "signs": "agree"}, "in_rev-vdW-DF2": {"bonded": "it lies clear of the slab", "bonded_on_the_clean_face": "Si to 2 Nb and 1 Si; H to 1 Nb (×2)", "bonds_to_the_slab_Å": "none, and the nearest contact is 3.57 Å", "own_bonds_Å": {"Si1–H2": 1.5, "Si1–H3": 1.49, "Si1–H4": 1.5, "Si1–Si5": 2.35, "Si5–H6": 1.49, "Si5–H7": 1.5, "Si5–H8": 1.5}, "bader_charge_e": -0.0, "bader_charges_e": {"Si1": 1.96, "H2": -0.65, "H3": -0.64, "H4": -0.65, "Si5": 1.92, "H6": -0.64, "H7": -0.65, "H8": -0.65}, "work_function_eV": {"the_layer_alone": 3.68, "with_it": 3.78}, "wavenumbers_cm-1": "28 39 47 55 77 144 197 365 374 419 607 611 810 885 904 916 920 931 2137 2143 2147 2150 2168 2176", "to_the_nearest_spectators_Å": ["H6–H(l) 2.40", "H6–H(l) 2.44", "H2–H(l) 2.59"], "structure_Å": "Si1 0.00 0.00 4.22; H2 -1.01 -0.86 3.53; H3 -0.06 1.38 3.66; H4 -0.35 0.05 5.67; Si5 2.14 -0.93 3.98; H6 2.47 -1.17 2.55; H7 2.20 -2.25 4.69; H8 3.18 -0.03 4.56; H(l) 1.74 -2.34 0.58; H(l) 4.35 -0.21 1.33; H(l) -1.81 -1.51 1.15"}, "notes": ["Si2H6* is bound differently on the clean face (Si to 2 Nb and 1 Si; H to 1 Nb (×2)), so the two faces' values are of unlike states."], "doubts": ["Some of these results are doubtful; see the notes after them."], "notes_on_the_results": {"doubts": ["Si2H6*, with the layer, moves an atom of the slab by about 1.44 Å, so it doesn't simply lie on the face as that was cut.", "In rev-vdW-DF2 2 of 5 starts of Si2H6* didn't stay as they were. The lowest of those moved an atom of the surface by 2.3 Å, 0.31 eV below the given state, which may be short-lived.", "On PET-MAD 21 of 112 starts of Si2H6* broke up, so it may split where it reaches the slab, as most of those starts put it in a ready hole in the layer. Its state is only the lowest that stayed whole.", "In rev-vdW-DF2 2 of 4 starts of Si2H6* on the clean face didn't stay as they were. The lowest of those became SiH3SiH2* + H*, 0.05 eV above the given state, which may be short-lived.", "On PET-MAD 15 of 40 starts of Si2H6* on the clean face broke up, so it may split as it lands. Its state is only the lowest that stayed whole."]}, "run_times": ["a search for a fragment's layers with the learned potential PET-MAD (167 atoms): 6,294 s on 16 vCPUs (AMD EPYC).", "anneals by molecular dynamics, and relaxations with a learned potential, and not DFT (135 atoms): 96 s on one shared H100.", "relaxations with a learned potential, and not DFT, 2 runs (135 to 143 atoms): 2 to 3 s each on one shared H100.", "rev-vdW-DF2 relaxation of a slab in our DFT code, 9 runs (135 to 143 atoms): 147 to 535 s each on 16 vCPUs (AMD EPYC, Intel Xeon).", "rev-vdW-DF2 single point on a slab in our DFT code, with a search for lower electronic states, 7 runs (135 to 143 atoms): 36 to 486 s each on 16 vCPUs (AMD EPYC, Intel Xeon).", "a search for a fragment's poses with the learned potential PET-MAD (95 atoms): 325 s on 16 vCPUs (AMD EPYC).", "a search for a fragment's poses among spectators with the learned potential PET-MAD (143 atoms): 1,988 s on 16 vCPUs (Intel Xeon).", "r²SCAN+rVV10 single point on a slab in our DFT code, with a search for lower electronic states, 4 runs (135 to 143 atoms): 201 to 334 s each on 16 vCPUs (AMD EPYC, Intel Xeon).", "optB88-vdW single point on a slab in our DFT code, with a search for lower electronic states, 4 runs (135 to 143 atoms): 65 to 134 s each on 16 vCPUs (AMD EPYC, Intel Xeon).", "RPBE single point on a slab in our DFT code, with a search for lower electronic states, 4 runs (135 to 143 atoms): 43 to 261 s each on 16 vCPUs (AMD EPYC, Intel Xeon).", "rev-vdW-DF2 force constants of an adsorbate by finite differences in our DFT code, 2 runs (143 atoms): 653 to 839 s each on 16 vCPUs (Intel Xeon).", "rev-vdW-DF2 relaxation with a molecule's height held in our DFT code, with the learned potential PET-MAD choosing the steps (143 atoms): 460 s on 16 vCPUs (Intel Xeon)."]}